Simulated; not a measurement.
{"formula": "MgCd3O4", "space_group": "P-43m", "property": "Seebeck coefficient against doping and temperature", "of": {"carriers": "holes"}, "method": {"name": "Boltzmann equation at a constant relaxation time, on HSE06's bands with spin–orbit coupling, as our own script fitted them to its levels and r²SCAN's", "program": "The DFT code and BoltzTraP2 26.3.1", "known_error": "In our tests on 16 doped crystals with gaps under 1 eV in r²SCAN, it missed 66 measured coefficients by 20 μV/K in the median, and nine in ten by under 70."}, "notes": ["BoltzTraP2 interpolated the bands from 127 k-points that symmetry leaves distinct, and misses further points near the edges by about 1 meV.", "Each mass is that of one parabolic band with as many holes and the same conductivity or Seebeck coefficient.", "While one sign of carrier conducts, the coefficient depends on how the relaxation time changes with energy, and not on its length. The second set of values has scattering in proportion to the density of states, which in doped crystals missed measurements by more, nearly always falling short, and sometimes had the wrong sign.", "Doping only moves the Fermi level in the static crystal's bands, which is crude at 10²¹ per cm³. Phonon drag and polarons are left out, and whether the crystal can be so doped or so heated isn't calculated.", "The remaining notes are on the crystal's structure and ground state.", "The gap of an oxide of Zn, Cd, In or tetravalent Sn in r²SCAN is often half the real one."], "caution": "Some of these results are doubtful; see the notes after them.", "values": {"net_doping_per_cm3": [1e+18, 1e+19, 1e+20, 1e+21], "seebeck_coefficient_microvolt_per_K": {"300 K": [801, 603, 405, 211], "600 K": [860, 661, 463, 264], "900 K": [885, 686, 488, 289]}, "seebeck_coefficient_with_scattering_by_density_of_states_microvolt_per_K": {"300 K": [759, 561, 365, 185], "600 K": [852, 653, 456, 261], "900 K": [874, 692, 494, 297]}, "conductivity_over_relaxation_time_1e18_per_ohm_m_s": {"300 K": [0.011, 0.11, 1.1, 11], "600 K": [0.01, 0.1, 1.0, 10], "900 K": [0.0095, 0.095, 0.95, 9.4]}, "fermi_level_below_the_valence_band_top_eV": {"300 K": [-0.17, -0.12, -0.05, 0.01], "600 K": [-0.4, -0.28, -0.16, -0.04], "900 K": [-0.64, -0.47, -0.29, -0.1]}, "conductivity_mass_in_electron_masses": {"300 K": [2.5, 2.5, 2.5, 2.5], "600 K": [2.7, 2.7, 2.7, 2.8], "900 K": [3.0, 3.0, 3.0, 3.0]}, "seebeck_mass_in_electron_masses": {"300 K": [11, 11, 11, 11], "600 K": [8.5, 8.5, 8.5, 8.2], "900 K": [6.9, 6.9, 6.9, 6.7]}, "highest_power_factor_over_relaxation_time_1e10_W_per_m_K2_s": {"300 K": 49, "600 K": 72, "900 K": 78}, "doping_at_that_power_factor_per_cm3": {"300 K": 1e+21, "600 K": 1e+21, "900 K": 1e+21}, "seebeck_coefficient_at_that_power_factor_microvolt_per_K": {"300 K": 211, "600 K": 264, "900 K": 289}, "gap_of_these_bands_eV": 1.83}, "structure": {"cell": {"a": 4.938}, "sites": [["Mg", "1a", 0, 0, 0], ["Cd", "3c", 0, 0.5, 0.5], ["O", "4e", 0.2315, 0.2315, 0.2315]], "relaxed_in": "r²SCAN", "starting_structure": "a calculated one from the Alexandria database"}, "ground_state": {"method": "r²SCAN", "program": "dft", "energy_above_hull_meV_per_atom": 110, "magnetic_order": "none"}, "notes_on_the_results": {"notes": ["The bands are r²SCAN's, corrected by a fit to HSE06's own levels at 47 k-points. Near the edges the fit misses a point that is left out of it by about 2 meV, on average.", "The bands have a gap of 1.83 eV, against a gap of 0.86 eV in r²SCAN with spin–orbit coupling.", "Within 0.3 eV of their top, the valence bands have maxima at M (3 valleys) and at Γ (one valley, shared by 3 bands, 0.01 eV lower). Valleys with a barrier of under 15 meV between them count as one.", "At 900 K and light doping, the undoped crystal's own electrons and holes shrink the second set's values, which then hang on the gap.", "The highest power factor is sought among the dopings of 10¹⁷ to 10²¹ per cm³ that give the coefficient the carriers' own sign, and leave the Fermi level within 0.5 eV of the gap. At 300, 600 and 900 K it is still rising at one of those limits.", "The remaining notes are on the crystal's structure and ground state.", "Another structure of this formula, one built by analogy with a form of CaCd₃O₄, in space group Cmmm, lies 49 meV per atom below the crystal."]}, "run_times": {"this_property": ["r²SCAN+SOC single point with band energies, 2 runs (8 atoms, 256 k-points): 9 s (bands at 28 k-points) and 16 s (bands at 116 k-points) on 16 vCPUs (AMD EPYC).", "r²SCAN+SOC single point with band energies, 3 runs (8 atoms, 256 k-points): from 18 s (bands at 3 k-points) to 20 s (bands at 6 k-points) on 4 vCPUs (AMD EPYC), summing to 58 s.", "Gaussian-process model of a hybrid's correction to the bands, 3 runs: 1 to 2 s each on 4 vCPUs (AMD EPYC), summing to 5 s.", "HSE06+SOC single point with band energies, 2 runs (8 atoms, 32 k-points, light settings): 52 s (bands at 18 k-points) and 60 s (bands at 23 k-points) on 16 vCPUs (AMD EPYC).", "BoltzTraP2, band interpolation and Boltzmann transport (8 atoms, 18 bands, 127 irreducible k-points): 8 s on 4 vCPUs (AMD EPYC).", "BoltzTraP2, band interpolation and search for valleys (8 atoms, 18 bands, 127 irreducible k-points): 3 s on 4 vCPUs (AMD EPYC).", "Together these used 41 vCPU-minutes."]}}